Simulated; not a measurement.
{"material": "amorphous SiO₂/largely crystalline HfO₂ with an oxide layer of 75% Sn and 25% Lu", "family": "dipole layers between amorphous silica and largely crystalline hafnia", "design": {"dopant": "Lu", "codopant": "Sn", "share": 75}, "added_cations_1e14_per_cm2": {"Lu": 1.81, "Sn": 5.44}, "method": "Learned potentials made this structure. NEP89 quenched the two films, and PET-MAD relaxed them, and then, with every mass set to 25 u, melted the middle of the stack at 5000 K, held it at 3200 K for 4.5 ps, cooled it to 1400 K in 9 ps and then to 100 K, and relaxed it. r²SCAN at 500 eV (PAW, Γ point, dipole correction) then relaxed it for up to 12 steps, towards 0.12 eV/Å. Atoms tagged 0 stayed where the potentials put them, and those tagged 2 moved as one body. The undoped stacks' and crystalline oxides' values were calculated beforehand in the DFT code, with the same PAW files. A threshold shift is the vacuum step of a blank, which is the same stack with a layer of HfO₂, less this stack's.", "check_against_measurements": "This method missed its check: for six elements, differences between mean shifts were 0.32 V off, where 0.25 was allowed and predicting no change gives 0.44. That supports a large change's direction, and not its size. The other quantities are unchecked. No measured shift was compared for Lu. No measured shift was compared for Sn.", "limits": "There is no silicon channel, gate metal or fixed charge, and the layer was put at the interface by hand. The potentials have no explicit long-range electrostatics. PET-MAD's energies favour large dipoles more than r²SCAN's do, so it probably exaggerates differences between layers. The slab's free faces can set its gap. The melt's height is fixed by an assumed volume for each oxide, which the added thickness mostly repeats.", "note": "This is one small glass. Its step scatters from glass to glass by 0.6 to 1.2 V, depending on the layer, so only the mean of many is a prediction. A state's shares are as the DFT code divides it among the atoms, and another division would give other shares.", "zero_of_the_shifts": "The blank only adds HfO₂ to HfO₂, which should shift nothing, yet its vacuum step lies 0.26 ± 0.05 V from that of the stack with no layer, for an unknown cause. So the zero of these shifts is unsure by about that much, and those from the blank were mostly more negative than the measured ones. This layer's mean shift is negative from the blank and positive from the stack with no layer, so the calculation doesn't show which way it moves a threshold.", "threshold_shift_of_all_cells_V": {"mean": -0.09, "standard_error": 0.071, "cells": 122, "mean_from_the_stack_with_no_layer": 0.162}, "r2SCAN": {"vacuum_step_hafnia_less_silica_eV": -2.416, "slab_gap_eV": 3.522, "highest_filled_state_shares": {"O": 0.95, "Si": 0.01, "Hf": 0.01, "Sn": 0.03, "Lu": 0.0}, "lowest_empty_state_shares": {"O": 0.59, "Si": 0.02, "Hf": 0.08, "Sn": 0.28, "Lu": 0.03}, "threshold_shift_V": 1.001, "largest_force_left_eV_per_angstrom": 0.156, "dopants": {"Lu": {"effective_coordination_number": 5.93, "oxygen_bond_angstrom": 2.259, "share_of_its_oxygens_on_Si": 0.09, "share_of_its_oxygens_on_Hf": 0.64}, "Sn": {"effective_coordination_number": 4.8, "oxygen_bond_angstrom": 2.025, "share_of_its_oxygens_on_Si": 0.29, "share_of_its_oxygens_on_Hf": 0.5}}, "Si_O_Si_bridges": 43, "oxygens_on_one_Si": 10, "O_O_bonds": 0}, "structure_from_the_learned_potentials": {"cell_angstrom": [10.5, 10.5, 29.0], "elements": "O O O O O Si Si O Si Si Si O Si Si O O O Si O Si Si O O Si Si Si O O O O O Si O O O O O O O O Si O O O Si O O O O O O O O Si O O O Si Si O Si Si Si O Si O Si O O O O O Hf O O O Hf O Hf O O O O O O O Hf O O O Hf Hf O O O O Hf O O O O O O Hf Hf O Hf O Hf O O Hf O O Hf Hf O O Hf O Hf O Hf O Hf O Hf O O Hf O Hf O O Hf O O O O O O O Hf Hf O O O O Sn Sn O Sn O Sn O O Sn O O O O O Lu Sn O O Lu", "tags": "10101100000011110010110100110001001100111010000101011100101101001011011021122222121211221221222121211111111222211122211221121112221212122121121111111111111111111111111", "positions_angstrom": [[9.488, 7.383, 10.217], [6.463, 9.793, 5.203], [8.295, 5.982, 12.142], [7.145, 3.904, 5.584], [5.797, 5.147, 12.609], [9.301, 0.803, 8.948], [5.062, 9.721, 6.041], [4.737, 3.018, 6.127], [2.286, 0.317, 6.12], [1.471, 7.931, 7.39], [6.609, 5.971, 8.476], [3.157, 4.156, 7.857], [2.073, 5.679, 11.694], [9.516, 5.993, 11.08], [1.198, 8.169, 8.992], [2.757, 7.141, 11.859], [5.326, 6.929, 8.102], [5.747, 4.28, 6.318], [8.024, 8.845, 15.898], [3.699, 2.698, 7.317], [0.078, 8.593, 10.105], [4.685, 3.108, 10.877], [3.79, 0.089, 5.484], [7.502, 7.384, 16.327], [8.681, 3.822, 6.152], [6.807, 9.943, 8.47], [9.843, 9.982, 9.71], [2.8, 9.669, 12.746], [4.597, 8.189, 5.931], [6.177, 4.528, 7.869], [0.676, 4.201, 8.496], [3.837, 2.07, 10.007], [8.748, 3.639, 7.772], [8.982, 10.395, 5.264], [0.46, 5.867, 11.774], [6.681, 5.87, 10.079], [1.889, 9.407, 6.832], [8.011, 6.479, 7.755], [9.755, 2.176, 9.681], [7.671, 0.789, 8.837], [2.144, 4.1, 9.121], [4.516, 2.015, 8.536], [5.423, 3.994, 17.253], [9.978, 0.842, 7.48], [9.97, 1.032, 5.864], [5.452, 10.163, 7.58], [8.366, 7.775, 5.441], [2.32, 2.649, 9.829], [2.732, 6.909, 7.137], [7.181, 3.965, 15.252], [0.962, 0.732, 5.256], [4.529, 3.496, 14.599], [3.682, 0.592, 10.647], [1.917, 8.33, 12.577], [9.45, 2.54, 5.505], [2.49, 1.681, 6.994], [6.294, 7.641, 11.962], [7.912, 9.303, 5.782], [6.575, 9.175, 11.596], [6.569, 9.281, 9.95], [9.066, 6.73, 6.496], [6.721, 6.104, 11.698], [4.341, 6.862, 6.792], [4.889, 5.607, 5.887], [3.892, 0.188, 12.195], [9.337, 5.275, 5.814], [9.736, 3.666, 9.037], [5.362, 10.02, 12.296], [0.046, 7.358, 6.826], [2.477, 5.237, 10.195], [9.249, 4.712, 10.138], [7.828, 9.237, 7.416], [9.538, 9.377, 22.257], [0.602, 4.857, 16.586], [2.921, 4.057, 18.302], [0.15, 0.627, 21.978], [6.869, 7.627, 23.348], [5.718, 2.377, 23.787], [4.278, 2.375, 22.268], [2.91, 9.369, 23.73], [9.323, 9.867, 20.104], [0.466, 5.878, 23.793], [3.46, 9.743, 15.736], [5.718, 5.88, 23.787], [3.007, 1.438, 17.569], [4.124, 9.346, 20.066], [6.87, 4.128, 23.353], [2.908, 5.872, 23.741], [3.829, 7.972, 17.938], [0.151, 4.126, 21.981], [9.535, 2.378, 22.26], [2.534, 7.952, 19.442], [2.872, 0.626, 21.782], [5.398, 4.125, 21.972], [2.909, 2.368, 23.746], [6.79, 9.134, 19.855], [9.536, 5.878, 22.256], [5.396, 0.549, 18.549], [0.466, 2.375, 23.797], [2.013, 2.811, 15.543], [9.262, 2.12, 20.14], [1.649, 2.108, 19.733], [6.863, 5.363, 19.441], [5.164, 4.178, 19.209], [0.033, 6.203, 18.175], [9.261, 5.802, 20.1], [5.396, 9.072, 18.371], [5.399, 7.624, 21.962], [4.281, 5.873, 22.267], [2.876, 7.613, 21.782], [8.157, 2.381, 23.725], [7.804, 7.276, 19.627], [1.431, 7.497, 17.672], [9.288, 7.74, 18.501], [1.618, 7.623, 23.367], [1.616, 4.122, 23.373], [8.126, 4.127, 21.768], [10.361, 4.444, 14.137], [9.368, 10.29, 16.426], [8.126, 0.631, 21.768], [6.866, 0.628, 23.351], [1.372, 6.284, 19.829], [3.4, 0.852, 19.418], [8.157, 9.378, 23.718], [2.014, 4.391, 19.965], [1.746, 9.848, 19.437], [7.444, 0.623, 19.726], [2.873, 4.115, 21.789], [0.467, 9.375, 23.794], [4.283, 9.374, 22.259], [5.916, 1.019, 15.383], [1.618, 0.623, 23.369], [0.228, 4.122, 18.933], [0.154, 7.628, 21.973], [8.53, 3.938, 19.434], [5.718, 9.377, 23.781], [8.158, 5.881, 23.72], [0.104, 1.224, 17.612], [8.128, 7.625, 21.766], [6.838, 2.679, 19.3], [8.034, 0.542, 17.873], [5.396, 0.627, 21.966], [1.438, 2.837, 17.463], [2.181, 8.334, 15.892], [6.317, 6.759, 15.409], [7.797, 9.822, 12.483], [1.575, 7.788, 14.061], [8.777, 6.327, 16.462], [5.184, 3.228, 12.744], [5.266, 5.085, 15.508], [6.861, 2.22, 12.69], [1.806, 4.668, 14.754], [4.012, 5.623, 20.128], [7.172, 0.688, 13.822], [8.665, 1.077, 15.12], [2.514, 4.648, 12.862], [9.066, 4.53, 15.588], [4.267, 2.535, 20.173], [3.913, 1.474, 13.173], [0.711, 8.768, 11.585], [6.73, 7.595, 17.798], [8.624, 3.649, 17.44], [6.926, 2.325, 16.837], [0.203, 0.675, 19.556], [3.312, 5.866, 15.512], [0.559, 9.442, 16.006], [3.727, 1.299, 15.405]]}, "structure_after_r2SCAN": {"cell_angstrom": [10.5, 10.5, 29.0], "elements": "O O O O O Si Si O Si Si Si O Si Si O O O Si O Si Si O O Si Si Si O O O O O Si O O O O O O O O Si O O O Si O O O O O O O O Si O O O Si Si O Si Si Si O Si O Si O O O O O Hf O O O Hf O Hf O O O O O O O Hf O O O Hf Hf O O O O Hf O O O O O O Hf Hf O Hf O Hf O O Hf O O Hf Hf O O Hf O Hf O Hf O Hf O Hf O O Hf O Hf O O Hf O O O O O O O Hf Hf O O O O Sn Sn O Sn O Sn O O Sn O O O O O Lu Sn O O Lu", "tags": "10101100000011110010110100110001001100111010000101011100101101001011011021122222121211221221222121211111111222211122211221121112221212122121121111111111111111111111111", "positions_angstrom": [[9.505, 7.498, 10.23], [6.463, 9.793, 5.203], [8.44, 6.056, 12.13], [7.145, 3.904, 5.584], [5.948, 5.257, 12.64], [9.294, 0.841, 8.944], [5.062, 9.721, 6.041], [4.737, 3.018, 6.127], [2.286, 0.317, 6.12], [1.471, 7.931, 7.39], [6.609, 5.971, 8.476], [3.157, 4.156, 7.857], [2.253, 5.895, 11.464], [9.629, 6.075, 11.017], [1.215, 8.201, 8.995], [2.888, 7.379, 11.66], [5.326, 6.929, 8.102], [5.747, 4.28, 6.318], [8.482, 9.279, 15.297], [3.699, 2.698, 7.317], [0.121, 8.682, 10.104], [4.778, 3.188, 10.799], [3.79, 0.089, 5.484], [7.836, 7.874, 15.788], [8.681, 3.822, 6.152], [6.807, 9.943, 8.47], [9.876, 10.053, 9.721], [2.91, 9.764, 12.887], [4.597, 8.189, 5.931], [6.177, 4.528, 7.869], [0.676, 4.201, 8.496], [3.862, 2.135, 10.012], [8.748, 3.639, 7.772], [8.982, 10.395, 5.264], [0.634, 6.033, 11.575], [6.734, 5.882, 10.086], [1.889, 9.407, 6.832], [8.011, 6.479, 7.755], [9.736, 2.212, 9.691], [7.665, 0.793, 8.849], [2.153, 4.156, 9.097], [4.516, 2.015, 8.536], [5.772, 4.568, 16.804], [9.978, 0.842, 7.48], [9.97, 1.032, 5.864], [5.452, 10.163, 7.58], [8.366, 7.775, 5.441], [2.359, 2.764, 9.908], [2.732, 6.909, 7.137], [7.505, 4.342, 14.799], [0.962, 0.732, 5.256], [4.932, 3.637, 14.464], [3.687, 0.661, 10.672], [2.019, 8.442, 12.521], [9.45, 2.54, 5.505], [2.49, 1.681, 6.994], [6.416, 7.704, 11.955], [7.912, 9.303, 5.782], [6.647, 9.228, 11.539], [6.564, 9.248, 9.909], [9.066, 6.73, 6.496], [6.873, 6.198, 11.675], [4.341, 6.862, 6.792], [4.889, 5.607, 5.887], [3.993, 0.25, 12.196], [9.337, 5.275, 5.814], [9.734, 3.691, 9.035], [5.427, 10.035, 12.247], [0.046, 7.358, 6.826], [2.59, 5.42, 9.977], [9.296, 4.783, 10.118], [7.828, 9.237, 7.416], [9.774, 9.958, 21.774], [0.963, 5.464, 16.214], [3.196, 4.57, 17.844], [0.387, 1.208, 21.494], [7.106, 8.208, 22.865], [5.954, 2.958, 23.304], [4.515, 2.956, 21.784], [3.146, 9.949, 23.246], [9.566, 10.411, 19.656], [0.702, 6.458, 23.31], [4.198, 10.056, 15.915], [5.955, 6.461, 23.304], [3.162, 1.908, 17.204], [4.364, 9.922, 19.561], [7.106, 4.708, 22.87], [3.145, 6.453, 23.258], [4.136, 8.194, 17.679], [0.388, 4.706, 21.497], [9.771, 2.958, 21.777], [2.803, 8.481, 19.094], [3.109, 1.206, 21.299], [5.634, 4.706, 21.488], [3.146, 2.948, 23.263], [6.983, 9.682, 19.231], [9.773, 6.458, 21.773], [5.629, 1.132, 18.094], [0.702, 2.955, 23.314], [2.336, 3.336, 15.197], [9.537, 2.704, 19.681], [1.888, 2.682, 19.323], [7.122, 5.965, 18.93], [5.433, 4.755, 18.726], [0.278, 6.786, 17.744], [9.503, 6.423, 19.577], [5.49, 9.618, 17.603], [5.636, 8.204, 21.479], [4.517, 6.454, 21.784], [3.112, 8.194, 21.298], [8.393, 2.962, 23.242], [8.02, 7.908, 19.064], [1.691, 8.107, 17.262], [9.542, 8.386, 17.95], [1.854, 8.203, 22.883], [1.853, 4.703, 22.89], [8.362, 4.708, 21.285], [10.682, 4.787, 13.826], [9.821, 10.707, 16.04], [8.362, 1.212, 21.285], [7.103, 1.209, 22.867], [1.621, 6.833, 19.389], [3.672, 1.388, 19.031], [8.393, 9.959, 23.235], [2.278, 4.934, 19.491], [1.977, 10.39, 19.045], [7.649, 1.105, 19.2], [3.11, 4.696, 21.306], [0.703, 9.956, 23.311], [4.519, 9.954, 21.776], [6.321, 1.276, 15.137], [1.855, 1.204, 22.885], [0.473, 4.697, 18.491], [0.39, 8.209, 21.489], [8.793, 4.507, 18.968], [5.954, 9.958, 23.297], [8.394, 6.462, 23.237], [0.378, 1.71, 17.182], [8.364, 8.206, 21.282], [7.106, 3.243, 18.818], [8.346, 1.03, 17.384], [5.632, 1.208, 21.482], [1.666, 3.368, 17.047], [2.622, 8.774, 15.636], [6.753, 7.153, 14.834], [7.926, 9.902, 12.294], [1.764, 7.786, 14.002], [9.062, 6.777, 16.091], [5.437, 3.256, 12.597], [5.654, 5.475, 14.921], [7.088, 2.251, 12.4], [2.099, 5.233, 14.458], [4.255, 6.167, 19.685], [7.567, 0.823, 13.628], [9.174, 1.378, 14.646], [2.792, 4.907, 12.612], [9.334, 4.999, 15.166], [4.516, 3.114, 19.715], [4.085, 1.58, 13.101], [0.792, 8.914, 11.579], [6.98, 8.22, 17.173], [8.948, 4.095, 16.983], [7.193, 2.832, 16.46], [0.457, 1.233, 19.141], [3.777, 6.286, 15.064], [1.176, 10.075, 15.539], [4.082, 1.729, 15.264]]}, "run_times": ["melt and quench of 2 cells with the learned potential PET-MAD, 64 runs (167 atoms): 2,305 to 6,877 s each on 4 vCPUs (AMD EPYC, Intel Xeon).", "r²SCAN relaxation, 128 runs (167 atoms): 154 to 1,148 s each on 16 vCPUs (AMD EPYC, Intel Xeon).", "HSE06 single point, 4 runs (167 atoms): 559 to 958 s each on 16 vCPUs (AMD EPYC, Intel Xeon)."]}